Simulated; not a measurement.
{"material": "Pd(111) on PbF₂(110) (fluorite structure)", "family": "metal films on oxides and halides", "design": {"metal": "Pd(111)", "substrate": "PbF2(110)"}, "interface": "Pd(111) on PbF₂(110) (fluorite structure)", "metal_structure": "fcc", "model": "A clean film on a clean face, at 0 K. It is strained to a common cell with at least six of its atoms to a layer, and never to a smaller one or a multiple of that, even where the two lattices match, so it usually meets the face at many different sites. The work of adhesion is the work to part them, or twice the metal's surface energy if that is less. The contact angle follows from it by the Young–Dupré equation.", "method": "r²SCAN+rVV10 with PAW at 450 eV, in the DFT code. The learned potential PET-MAD searched for the face's reconstruction and the film's placing, and DFT relaxed the lowest that it found, with the ceramic's lower half held and the film's outer layers rigid. There is no dipole correction. Each material's crystal and surface energy, and an insulator's band edges, were calculated once beforehand, and aren't among this design's timed runs.", "check_against_measurements": {"summary": "The work of adhesion was compared with published wetting, mostly read at second hand (Harding 1970, Ogino 1973, Li 1992, Gladkikh 2015, and others). Nearly all is of liquid drops, whose works were divided by 0.78, the median ratio of the liquids' measured tensions to the calculated surface energies. On 46 pairs, changes were 0.73 J/m² off, against 0.84 for predicting none, but changes of substrate alone were no better than predicting none, and Fe, Co and Ni on silica came out about 1 J/m² too low. So the least change is supported only for a change of metal. A single contact angle, fitted to all pairs, does better, at 0.60. Pairs that reacted in the laboratory were left out, though some are allowed here, such as Ti on MgO. The angle was not scored, and the height and the barrier are unchecked. Three pairs that were found later, on Y₂O₃ and BaTiO₃, were missed by 0.4 to 0.6 J/m², and leave those figures nearly as they are. Only 16 of the listed crystals were compared, so the rest are unchecked, as are films of Sb, Bi and compounds.", "properties": {"work of adhesion": {"bar": "missed, with an error in a change of 0.73 J/m² where at most 0.45 was allowed, and 73% of signs right where 80% were needed", "least_change_taken_as_resolved": "0.8 J/m²"}}, "failed": {"a work of adhesion's change between two substrates": "an error in a change of 0.68 J/m², against a bar of 0.45 and 0.60 for predicting no change"}}, "warnings": ["There is no spin–orbit coupling, which weakens the bonds of metallic bismuth, and lowers the conduction edge of a compound of lead or bismuth."], "work_of_adhesion_J_per_m2": 0.78, "work_to_part_J_per_m2": 0.78, "work_to_part_before_sides_relax_J_per_m2": 0.84, "work_to_part_by_PET_MAD_J_per_m2": 0.45, "given_back_as_sides_relax_J_per_m2": {"film": 0.01, "ceramic": 0.05}, "contact_angle_degrees": 126, "metal_surface_energy_J_per_m2": 1.89, "ceramic_surface_energy_mean_of_both_faces_J_per_m2": 0.43, "first_layer_above_highest_ceramic_atom_angstrom": 2.48, "first_layer_to_nearest_ceramic_atom": {"Pd–F": {"least_angstrom": 2.43, "mean_angstrom": 2.97, "film_atoms": 15, "film_atoms_near_the_least": 6, "near_means_within_angstrom": 0.35}, "Pd–Pb": {"least_angstrom": 2.7, "mean_angstrom": 3.32, "film_atoms": 15, "film_atoms_near_the_least": 5, "near_means_within_angstrom": 0.35}}, "in_the_top_angstrom_of_a_cell_of_the_bare_face": "1 Pb and 2 F", "area_angstrom2": 98.1, "film_principal_strains": [0.0091, -0.0113], "angle_as_laid_between_film_shortest_in_plane_bond_and_face_shortest_repeat_degrees": 25.2, "k_mesh": [4, 2, 1], "electron_barrier_with_HSE06_edges_eV": 3.06, "ceramic_HSE06_gap_on_its_mesh_eV": 5.75, "barrier_range_over_the_middle_atoms_eV": 0.46, "barrier_definition": "The bulk's HSE06 conduction edge, lined up on the electrostatic potential at the slab's middle atoms, less the slab's r²SCAN+rVV10 Fermi level. The range is the span of those atoms' line-ups. That span is between single sites of a thin, relaxed slab, and isn't the mean's error. In 173 test designs the innermost atoms alone moved the mean by at most about 0.25 eV.", "bulk_HSE06_and_r2SCAN_edges_seconds_on_16_CPUs": 18, "crystals": ["PbF₂ is indexed in Fm-3m, with a = 5.891 Å, as DFT relaxed it. It started from the Crystallography Open Database's entry 9014557, which PET-MAD relaxed first."], "structure_relaxed_by_PET_MAD": {"cell_angstrom": [[4.165, 5.891, 0.0], [-12.496, 5.891, 0.0], [0.0, 0.0, 26.484]], "elements": ["F", "F", "F", "F", "Pb", "Pb", "Pb", "Pb", "F", "F", "F", "F", "F", "F", "F", "F", "Pb", "Pb", "Pb", "Pb", "F", "F", "F", "F", "F", "F", "F", "F", "Pb", "Pb", "Pb", "Pb", "F", "F", "F", "F", "F", "F", "F", "F", "Pb", "Pb", "Pb", "Pb", "F", "F", "F", "F", "Pd", "Pd", "Pd", "Pd", "Pd", "Pd", "Pd", "Pd", "Pd", "Pd", "Pd", "Pd", "Pd", "Pd", "Pd", "Pd", "Pd", "Pd", "Pd", "Pd", "Pd", "Pd", "Pd", "Pd", "Pd", "Pd", "Pd", "Pd", "Pd", "Pd", "Pd", "Pd", "Pd", "Pd", "Pd", "Pd", "Pd", "Pd", "Pd", "Pd", "Pd", "Pd", "Pd", "Pd", "Pd", "Pd", "Pd", "Pd", "Pd", "Pd", "Pd", "Pd", "Pd", "Pd", "Pd", "Pd", "Pd", "Pd", "Pd", "Pd"], "positions_angstrom": [[-6.249, 7.258, 5.55], [-2.083, 7.258, 5.55], [-10.414, 7.258, 5.55], [-2.083, 1.367, 5.55], [-8.324, 5.89, 5.5], [-4.159, 5.89, 5.5], [-12.49, 5.89, 5.5], [0.007, 5.89, 5.5], [-6.249, 10.412, 5.549], [-6.249, 4.522, 5.549], [2.082, 4.522, 5.549], [-2.083, 4.522, 5.549], [-8.331, 10.309, 7.384], [-8.331, 4.418, 7.384], [-0.0, 4.418, 7.384], [-4.165, 4.418, 7.384], [-6.248, 8.836, 7.384], [-6.248, 2.945, 7.384], [2.083, 2.945, 7.384], [-2.083, 2.945, 7.384], [-8.331, 7.363, 7.384], [-4.165, 7.363, 7.384], [0.0, 1.473, 7.384], [0.0, 7.363, 7.384], [-6.224, 7.332, 9.655], [-2.101, 7.326, 9.694], [-10.416, 7.37, 9.661], [-2.095, 1.473, 9.7], [-8.341, 5.885, 9.71], [-4.201, 5.87, 9.742], [0.034, 0.023, 9.749], [0.005, 5.896, 9.756], [-6.275, 10.32, 9.655], [-6.233, 4.401, 9.674], [2.104, 4.453, 9.69], [-2.06, 4.421, 9.705], [-8.214, 10.409, 11.745], [-8.337, 4.345, 11.594], [0.028, 4.444, 11.749], [-4.228, 4.32, 11.71], [-6.255, 8.824, 11.606], [-6.29, 2.919, 11.592], [-10.357, 8.866, 11.593], [-2.069, 2.95, 11.589], [-8.366, 7.386, 11.602], [-4.271, 7.259, 11.75], [0.076, 1.584, 11.688], [0.01, 7.366, 11.737], [-5.345, 12.424, 14.194], [-5.644, 15.173, 14.299], [-2.855, 11.279, 14.211], [-3.136, 13.996, 14.252], [-7.59, 10.849, 14.156], [-0.344, 10.119, 14.159], [-0.608, 12.844, 14.143], [-5.062, 9.709, 14.218], [2.134, 8.903, 14.328], [1.869, 11.669, 14.235], [-2.573, 8.53, 14.315], [4.629, 7.684, 14.181], [4.353, 10.474, 14.152], [-0.073, 7.323, 14.156], [2.413, 6.137, 14.225], [-6.004, 10.971, 16.464], [-6.277, 13.703, 16.492], [-3.485, 9.81, 16.52], [-3.771, 12.541, 16.505], [-4.044, 15.29, 16.508], [-0.96, 8.623, 16.482], [-1.259, 11.375, 16.451], [-1.533, 14.112, 16.474], [1.509, 7.428, 16.507], [1.234, 10.202, 16.515], [0.96, 12.942, 16.509], [4.004, 6.248, 16.482], [3.746, 9.005, 16.493], [3.461, 11.76, 16.468], [5.938, 10.581, 16.499], [-6.618, 9.512, 18.737], [-6.896, 12.261, 18.737], [-4.119, 8.334, 18.737], [-4.397, 11.083, 18.737], [-4.675, 13.832, 18.737], [-1.62, 7.156, 18.737], [-1.898, 9.905, 18.737], [-2.175, 12.654, 18.737], [0.879, 5.978, 18.737], [0.602, 8.727, 18.737], [0.324, 11.476, 18.737], [3.378, 4.8, 18.737], [3.101, 7.548, 18.737], [2.823, 10.297, 18.737], [5.322, 9.119, 18.737], [-5.323, 12.392, 20.984], [-5.6, 15.141, 20.984], [-2.823, 11.214, 20.984], [-3.101, 13.963, 20.984], [-7.544, 10.821, 20.984], [-0.324, 10.036, 20.984], [-0.602, 12.785, 20.984], [-5.045, 9.643, 20.984], [2.175, 8.858, 20.984], [1.897, 11.606, 20.984], [-2.546, 8.465, 20.984], [4.674, 7.679, 20.984], [4.397, 10.428, 20.984], [-0.046, 7.287, 20.984], [2.453, 6.108, 20.984]]}, "structure_relaxed_by_DFT": {"cell_angstrom": [[4.165, 5.891, 0.0], [-12.496, 5.891, 0.0], [0.0, 0.0, 26.484]], "elements": ["F", "F", "F", "F", "Pb", "Pb", "Pb", "Pb", "F", "F", "F", "F", "F", "F", "F", "F", "Pb", "Pb", "Pb", "Pb", "F", "F", "F", "F", "F", "F", "F", "F", "Pb", "Pb", "Pb", "Pb", "F", "F", "F", "F", "F", "F", "F", "F", "Pb", "Pb", "Pb", "Pb", "F", "F", "F", "F", "Pd", "Pd", "Pd", "Pd", "Pd", "Pd", "Pd", "Pd", "Pd", "Pd", "Pd", "Pd", "Pd", "Pd", "Pd", "Pd", "Pd", "Pd", "Pd", "Pd", "Pd", "Pd", "Pd", "Pd", "Pd", "Pd", "Pd", "Pd", "Pd", "Pd", "Pd", "Pd", "Pd", "Pd", "Pd", "Pd", "Pd", "Pd", "Pd", "Pd", "Pd", "Pd", "Pd", "Pd", "Pd", "Pd", "Pd", "Pd", "Pd", "Pd", "Pd", "Pd", "Pd", "Pd", "Pd", "Pd", "Pd", "Pd", "Pd", "Pd"], "positions_angstrom": [[-6.249, 7.258, 5.55], [-2.083, 7.258, 5.55], [-10.414, 7.258, 5.55], [-2.083, 1.367, 5.55], [-8.324, 5.89, 5.5], [-4.159, 5.89, 5.5], [-12.49, 5.89, 5.5], [0.007, 5.89, 5.5], [-6.249, 10.412, 5.549], [-6.249, 4.522, 5.549], [2.082, 4.522, 5.549], [-2.083, 4.522, 5.549], [-8.331, 10.309, 7.384], [-8.331, 4.418, 7.384], [0.0, 4.418, 7.384], [-4.165, 4.418, 7.384], [-6.248, 8.836, 7.384], [-6.248, 2.945, 7.384], [2.083, 2.945, 7.384], [-2.083, 2.945, 7.384], [-8.331, 7.363, 7.384], [-4.165, 7.363, 7.384], [0.0, 1.473, 7.384], [0.0, 7.363, 7.384], [-6.21, 7.355, 9.653], [-2.094, 7.356, 9.715], [-10.42, 7.372, 9.656], [-2.117, 1.485, 9.713], [-8.332, 5.887, 9.64], [-4.194, 5.873, 9.732], [0.029, 0.015, 9.705], [0.005, 5.891, 9.758], [-6.28, 10.313, 9.644], [-6.223, 4.399, 9.669], [2.084, 4.419, 9.706], [-2.052, 4.401, 9.725], [-8.23, 10.384, 11.641], [-8.326, 4.321, 11.453], [0.036, 4.429, 11.707], [-4.225, 4.308, 11.623], [-6.26, 8.839, 11.587], [-6.302, 2.941, 11.577], [-10.36, 8.834, 11.576], [-2.071, 2.94, 11.582], [-8.339, 7.43, 11.463], [-4.269, 7.281, 11.685], [0.047, 1.602, 11.555], [-0.002, 7.382, 11.693], [-5.367, 12.419, 14.177], [-5.659, 15.162, 14.253], [-2.874, 11.259, 14.186], [-3.143, 13.986, 14.216], [-7.615, 10.845, 14.131], [-0.356, 10.099, 14.142], [-0.622, 12.828, 14.115], [-5.087, 9.693, 14.192], [2.123, 8.888, 14.281], [1.851, 11.649, 14.202], [-2.58, 8.513, 14.263], [4.613, 7.681, 14.166], [4.336, 10.461, 14.127], [-0.089, 7.308, 14.131], [2.396, 6.131, 14.202], [-6.002, 10.965, 16.44], [-6.272, 13.703, 16.461], [-3.49, 9.804, 16.472], [-3.773, 12.538, 16.464], [-4.04, 15.29, 16.465], [-0.963, 8.617, 16.445], [-1.261, 11.369, 16.424], [-1.532, 14.101, 16.444], [1.506, 7.426, 16.468], [1.229, 10.197, 16.471], [0.953, 12.936, 16.465], [4.009, 6.246, 16.448], [3.75, 9.004, 16.458], [3.461, 11.755, 16.432], [5.939, 10.578, 16.459], [-6.612, 9.52, 18.692], [-6.89, 12.269, 18.692], [-4.113, 8.342, 18.692], [-4.391, 11.091, 18.692], [-4.668, 13.84, 18.692], [-1.614, 7.164, 18.692], [-1.892, 9.912, 18.692], [-2.169, 12.662, 18.692], [0.885, 5.985, 18.692], [0.608, 8.734, 18.692], [0.33, 11.483, 18.692], [3.384, 4.807, 18.692], [3.107, 7.556, 18.692], [2.829, 10.305, 18.692], [5.328, 9.127, 18.692], [-5.316, 12.4, 20.939], [-5.594, 15.149, 20.939], [-2.817, 11.222, 20.939], [-3.095, 13.971, 20.939], [-7.538, 10.829, 20.939], [-0.318, 10.044, 20.939], [-0.596, 12.792, 20.939], [-5.039, 9.651, 20.939], [2.181, 8.865, 20.939], [1.904, 11.614, 20.939], [-2.54, 8.473, 20.939], [4.68, 7.687, 20.939], [4.403, 10.436, 20.939], [-0.04, 7.294, 20.939], [2.459, 6.116, 20.939]]}, "run_times": ["search of a film's placings with PET-MAD (108 atoms): 67 s on 16 vCPUs (Intel Xeon).", "r²SCAN+rVV10 relaxation of a slab, 5 runs (48 to 108 atoms): 48 to 346 s each on 16 vCPUs (AMD EPYC, Intel Xeon).", "r²SCAN+rVV10 levels of a slab (108 atoms): 113 s on 16 vCPUs (Intel Xeon)."]}